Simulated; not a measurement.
{"formula": "La4RuCu", "space_group": "C2/c", "property": "Mössbauer parameters", "of": {"nucleus": "99Ru"}, "method": {"name": "r²SCAN", "program": "dft", "known_error": "In our tests its isomer shifts missed 11 measured ones by 0.06 mm/s on average, of a range of 1.9."}, "notes": ["The parameters are for atoms at rest. Velocities are for the γ ray of 89.4 keV. The coupling is eQVzz, for the excited level's tabulated quadrupole moment Q of +231 mb (Stone, IAEA, INDC(NDS)-0833, 2021).", "The isomer shift is against Ru metal, from the density at the nucleus by a straight line that is fitted to the measured shifts of 11 sites. Four of those are complex ions, which we calculated in salts of our own choice. We haven't compared this nucleus's calculated couplings with measured ones."], "structure": {"cell": {"a": 8.969, "b": 13.796, "c": 6.398, "beta": 120.7}, "sites": [["La", "8f", 0.1205, 0.1859, 0.0841], ["La", "8f", 0.2148, 0.4328, 0.311], ["Ru", "4e", 0, 0.0085, 0.25], ["Cu", "4e", 0, 0.6241, 0.25]], "relaxed_in": "r²SCAN", "starting_structure": "a calculated one from the Alexandria database"}, "values": {"sites": {"Ru": {"isomer_shift_mm_per_s": 0.1, "quadrupole_coupling_mm_per_s": 0.97, "Vzz_1e21_V_per_m2": 12.5, "asymmetry": 0.22, "Vzz_axis": "at 29° to its shortest bond (to La)"}}}, "ground_state": {"method": "r²SCAN", "program": "dft", "energy_above_hull_meV_per_atom": 72, "magnetic_order": "none"}, "notes_on_the_results": {"notes": ["By Löwdin's projections, Ru's d orbitals hold 7.43 electrons, and dxy + dx²−y² − (dxz + dyz)/2 − dz² is −0.06, with z along the axis of Vzz. These counts move charge from anions to cations, so they compare only between sites with like neighbours, and to about 0.03 electron. A positive imbalance makes Vzz more positive, but uneven p orbitals, which aren't counted, often outweigh it."]}, "run_times": {"this_property": ["r²SCAN single point with electric field gradients, 2 runs (12 atoms): 25 s (288 k-points) and 29 s (576 k-points) on 16 vCPUs (AMD EPYC).", "r²SCAN single point (12 atoms, 288 k-points): 32 s on 16 vCPUs (AMD EPYC).", "Together these used 23 vCPU-minutes."]}}